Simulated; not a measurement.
{"material": "Ni₂P on GaN(10-10)", "family": "contacts to nitride semiconductors", "design": {"semiconductor": "GaN", "face": "(10-10)", "contact": "Ni2P"}, "name": "Ni₂P on GaN(10-10)", "semiconductor": "GaN", "semiconductor_face": "(10-10)", "contact": "Ni2P", "contact_structure": "relaxed from COD 1537576", "contact_space_group": "P-62m", "spin": "none, so any magnetic order is left out", "terminating_element": null, "segregated_element": null, "method": "Periodic cells of alternating semiconductor and contact, each with two interfaces and its own orientation of the contact, which takes the strain. The learned potential PET-MAD chose each cell's endings and arrangement. Our DFT code then relaxed all but the semiconductor's middle in r²SCAN (PAW, 480 eV). A barrier joins r²SCAN's Fermi level to the bulk's HSE06 band edges through the electrostatic potential in that middle, with spin–orbit coupling in the valence edge. It and the interface energy are means of the cell's two interfaces. The interface energy is against the bulk semiconductor and the strained contact, whose strain energy is the learned potential's, at the chemical potentials given, which are in the middle of any range that is left free, and against the pure element for any added atoms. That with no reservoir has each cell at the potentials that favour it least, of those that the two crystals allow. A relaxation has settled once its forces are under 0.12 eV/Å and the next step promises under 0.03 eV, or once they are under 0.35 eV/Å and two steps have gained under 0.03 eV.", "check_against_measurements": {"summary": "This method failed its comparison with measurements on such contacts. Against published electron barriers of 13 contacts on GaN and AlN, it was 1.16 eV off (root mean square), though studies of n-type and p-type layers differ by more than that among themselves. Within one study, the difference between two contacts was 1.00 eV off, which is worse than the 0.42 eV of predicting none. AlGaN₂, BN, most compounds and interface energies are unchecked. That comparison came before the search was made to favour stoichiometric faces, and a rerun of most of its cases was still worse than predicting none. The calculated gaps of GaN and AlN are 3.15 and 5.61 eV, against a measured 3.43 (Liu et al., MRS Proceedings) and 6.02 (Physical Review B 82, 075208, 2010). So these values are this method's, and aren't known to be a real contact's.", "properties": {}}, "notes": ["with one cell, the barrier is that of the arrangement found, and another search could give a different one", "every interface is clean and at 0 K; the search lets the outer 3 to 4 Å of each crystal mix, which for a reactive metal can take up most or all of the contact, as that may be only 11 Å thick", "the search is short and can miss the lowest arrangement, and the barriers have no image lowering or band bending", "the k-mesh is shifted to leave out the zone's centre, so states at a band's very edge aren't sampled; a negative barrier means that the Fermi level lies in the band, and its size is rough", "VASP supplied the band edges' small steps from the k-mesh to the true extrema, and the spin–orbit shift", "in choosing the cells, any more or less N than a stoichiometric face has was priced at whichever end of the semiconductor's range of chemical potentials favours it least"], "electron_barrier_eV": 1.21, "hole_barrier_eV": 1.94, "hse06_band_gap_eV": 3.15, "interface_energy_J_per_m2": 1.36, "interface_energy_with_no_reservoir_J_per_m2": 1.45, "values_are": "means over the cells", "cells_without_a_result": 0, "barrier_standard_error_eV": 0.28, "barrier_standard_error_is": "from the difference between a cell's two interfaces", "chemical_potentials_against_the_elements_eV": {"Ga": -0.65, "N": -0.65, "Ni": -0.37, "P": -0.74}, "cells": [{"contact_face": "(11-20)", "contact_strains_percent": [3.2, -4.9], "area_angstrom2": 66.2, "formula": "Ga64N64Ni58P30", "electron_barrier_eV": 1.21, "hole_barrier_eV": 1.94, "interface_energy_J_per_m2": 1.36, "rough_electron_barriers_at_the_semiconductors_upper_and_lower_faces_from_the_field_in_its_middle_eV": [0.93, 1.49], "k_mesh": [4, 4, 1], "largest_force_eV_per_angstrom": 0.079, "relaxation_settled": true, "thickest_mixed_layer_angstrom": 0.0, "contact_atoms": 88, "contact_atoms_over_3.6_angstrom_from_the_semiconductors": 64, "structure_from_the_learned_potential": {"lattice_angstrom": [[6.377, 0.0, 0.0], [0.0, 10.388, 0.0], [1.602, 0.859, 37.236]], "species": ["Ni", "Ni", "Ni", "Ni", "Ni", "Ni", "Ni", "Ni", "Ni", "Ni", "P", "P", "P", "P", "P", "P", "Ni", "Ni", "Ni", "Ni", "Ni", "Ni", "Ga", "Ga", "Ga", "Ga", "N", "N", "N", "N", "N", "N", "Ga", "Ga", "N", "N", "Ga", "Ga", "Ga", "Ga", "Ga", "Ga", "N", "N", "N", "N", "N", "N", "N", "N", "Ga", "Ga", "Ga", "Ga", "Ga", "N", "Ga", "N", "Ga", "N", "Ga", "N", "Ga", "N", "Ga", "N", "Ga", "N", "Ga", "N", "Ga", "N", "Ga", "N", "Ga", "N", "Ga", "N", "Ga", "N", "Ga", "N", "Ga", "N", "Ga", "N", "Ga", "N", "Ga", "N", "Ga", "N", "Ga", "N", "Ga", "N", "Ga", "N", "Ga", "N", "Ga", "N", "Ga", "N", "Ga", "N", "Ga", "N", "Ga", "N", "Ga", "N", "Ga", "N", "Ga", "N", "Ga", "N", "Ga", "Ga", "Ga", "Ga", "N", "N", "N", "N", "N", "N", "Ga", "Ga", "Ga", "Ga", "N", "N", "Ga", "Ga", "N", "N", "N", "Ga", "Ga", "N", "N", "N", "Ga", "Ga", "Ga", "Ga", "N", "N", "Ni", "Ni", "P", "P", "Ni", "Ni", "P", "P", "P", "P", "Ni", "Ni", "Ni", "Ni", "Ni", "Ni", "Ni", "Ni", "Ni", "Ni", "Ni", "Ni", "P", "P", "P", "P", "P", "P", "Ni", "Ni", "Ni", "Ni", "Ni", "Ni", "Ni", "Ni", "Ni", "Ni", "Ni", "Ni", "P", "P", "P", "P", "P", "P", "Ni", "Ni", "Ni", "Ni", "Ni", "Ni", "Ni", "Ni", "Ni", "Ni", "Ni", "Ni", "P", "P", "P", "P", "P", "P", "Ni", "Ni"], "cartesian_positions_angstrom": [[4.78, 3.502, -14.736], [1.592, 3.503, -14.732], [4.781, 7.671, -14.55], [1.592, 7.685, -14.555], [3.185, 5.564, -14.427], [6.379, 5.564, -14.427], [3.204, 9.527, -13.461], [-0.015, 9.527, -13.461], [0.0, 1.726, -13.615], [3.188, 1.726, -13.615], [6.379, 3.894, -12.926], [3.188, 3.894, -12.926], [3.186, 7.132, -12.838], [6.379, 7.132, -12.838], [4.782, 0.474, -12.525], [1.594, 0.454, -12.538], [1.596, 5.477, -12.477], [4.784, 5.473, -12.479], [4.782, 8.195, -11.951], [1.594, 8.218, -11.961], [1.595, 2.797, -11.934], [4.784, 2.803, -11.936], [1.594, 10.376, -10.074], [4.782, 10.376, -10.076], [4.782, 5.158, -10.063], [1.593, 5.158, -10.063], [1.594, 8.457, -10.04], [4.782, 8.456, -10.036], [1.594, 3.231, -10.032], [4.782, 3.232, -10.032], [6.376, 0.645, -9.209], [3.188, 0.644, -9.209], [3.188, 7.795, -9.202], [6.378, 7.796, -9.201], [6.376, 5.843, -9.196], [3.187, 5.842, -9.196], [3.189, 2.592, -9.189], [6.377, 2.592, -9.189], [3.188, 10.374, -7.347], [-0.0, 10.374, -7.347], [6.376, 5.187, -7.34], [3.188, 5.186, -7.339], [6.377, 8.425, -7.343], [3.188, 8.424, -7.343], [3.188, 3.234, -7.339], [6.376, 3.234, -7.338], [4.782, 0.639, -6.445], [1.594, 0.639, -6.445], [1.594, 5.834, -6.438], [4.782, 5.834, -6.438], [4.783, 7.791, -6.433], [1.594, 7.791, -6.432], [4.783, 2.598, -6.431], [1.594, 2.598, -6.431], [4.783, -0.001, -4.596], [4.782, 8.432, -4.596], [4.783, 5.193, -4.594], [4.782, 3.238, -4.594], [1.594, -0.001, -4.596], [1.594, 8.432, -4.596], [1.594, 5.193, -4.594], [1.594, 3.238, -4.594], [3.188, 7.792, -3.682], [3.188, 5.836, -3.682], [3.188, 2.599, -3.682], [3.188, 0.642, -3.682], [6.377, 7.792, -3.682], [6.377, 5.836, -3.682], [6.377, 2.599, -3.682], [6.377, 0.642, -3.682], [6.377, 0.002, -1.841], [6.377, 8.433, -1.841], [6.377, 5.196, -1.841], [6.377, 3.239, -1.841], [3.188, 0.002, -1.841], [3.188, 8.433, -1.841], [3.188, 5.196, -1.841], [3.188, 3.239, -1.841], [4.783, 7.792, -0.92], [4.783, 5.836, -0.92], [4.783, 2.599, -0.92], [4.783, 0.642, -0.92], [1.594, 7.792, -0.92], [1.594, 5.836, -0.92], [1.594, 2.599, -0.92], [1.594, 0.642, -0.92], [1.594, 0.002, 0.92], [1.594, 8.433, 0.92], [1.594, 5.196, 0.92], [1.594, 3.239, 0.92], [4.783, 0.002, 0.92], [4.783, 8.433, 0.92], [4.783, 5.196, 0.92], [4.783, 3.239, 0.92], [6.377, 7.792, 1.841], [6.377, 5.836, 1.841], [6.377, 2.599, 1.841], [6.377, 0.642, 1.841], [3.188, 7.792, 1.841], [3.188, 5.836, 1.841], [3.188, 2.599, 1.841], [3.188, 0.642, 1.841], [3.188, 0.002, 3.682], [3.188, 8.433, 3.682], [3.188, 5.196, 3.682], [3.188, 3.239, 3.682], [6.377, 0.002, 3.682], [6.377, 8.433, 3.682], [6.377, 5.196, 3.682], [6.377, 3.239, 3.682], [1.595, 7.792, 4.594], [1.594, 5.836, 4.618], [1.594, 2.599, 4.586], [1.594, 0.644, 4.59], [4.783, 7.792, 4.594], [4.783, 5.836, 4.618], [4.784, 2.599, 4.586], [4.782, 0.644, 4.59], [1.596, 10.391, 6.418], [4.782, 10.391, 6.418], [1.595, 5.196, 6.45], [4.783, 5.196, 6.45], [4.784, 3.246, 6.432], [1.594, 3.246, 6.432], [1.595, 8.428, 6.448], [4.783, 8.428, 6.448], [6.377, 0.64, 7.314], [3.188, 0.636, 7.324], [3.189, 2.586, 7.318], [6.378, 2.591, 7.325], [6.378, 7.792, 7.349], [3.189, 7.797, 7.354], [3.189, 5.843, 7.399], [6.377, 5.839, 7.403], [6.377, 10.392, 9.158], [3.189, 10.39, 9.178], [6.377, 3.268, 9.174], [3.189, 3.27, 9.16], [6.377, 8.419, 9.208], [3.189, 5.195, 9.22], [6.377, 5.191, 9.228], [3.188, 8.418, 9.221], [4.785, 0.651, 9.974], [1.592, 0.651, 9.975], [4.778, 2.576, 10.041], [1.6, 2.577, 10.042], [1.59, 7.86, 10.143], [4.787, 7.861, 10.142], [4.783, 5.862, 10.212], [1.596, 5.862, 10.212], [1.428, 0.52, 11.916], [4.95, 0.52, 11.916], [1.627, 5.388, 11.915], [4.753, 5.388, 11.915], [4.545, 3.235, 12.34], [1.836, 3.235, 12.34], [0.001, 2.105, 12.51], [1.577, 8.632, 12.41], [4.803, 8.63, 12.41], [3.19, 1.543, 12.8], [3.19, 6.618, 12.961], [0.002, 6.382, 13.059], [3.19, 9.779, 13.521], [0.001, 9.678, 13.646], [0.002, 3.509, 14.196], [4.938, 1.374, 14.242], [1.444, 1.374, 14.243], [3.191, 3.212, 14.393], [1.598, 7.926, 14.536], [4.783, 7.925, 14.537], [4.704, 5.238, 14.766], [1.678, 5.237, 14.766], [4.805, 9.991, 15.474], [1.575, 9.991, 15.473], [3.19, 6.634, 15.414], [0.002, 6.551, 15.377], [4.845, 3.124, 15.693], [1.537, 3.124, 15.693], [3.193, 1.315, 16.239], [0.004, 1.397, 16.308], [3.192, 4.59, 16.789], [0.003, 4.606, 16.743], [3.19, 8.68, 16.459], [6.379, 8.642, 16.466], [4.791, 6.657, 17.04], [1.593, 6.657, 17.041], [4.786, 2.778, 17.823], [1.601, 2.778, 17.823], [4.797, 10.316, 17.665], [1.588, 10.316, 17.665], [4.779, 4.892, 18.42], [1.604, 4.892, 18.42], [3.193, 1.299, 18.506], [0.004, 1.308, 18.549], [4.795, 8.287, 18.479], [1.591, 8.287, 18.479], [3.194, 6.59, 19.08], [0.005, 6.574, 19.081], [3.192, 9.603, 19.534], [0.004, 9.621, 19.564], [3.192, 3.217, 19.818], [6.381, 3.207, 19.848], [4.769, 1.213, 20.105], [1.618, 1.213, 20.104], [4.792, 7.963, 20.672], [1.596, 7.963, 20.672], [4.785, 5.082, 20.568], [1.602, 5.082, 20.568], [4.79, 9.956, 21.575], [1.596, 9.956, 21.575], [3.194, 6.501, 21.328], [0.006, 6.493, 21.332], [4.78, 2.978, 21.459], [1.606, 2.978, 21.459], [3.194, 1.137, 22.114], [0.006, 1.154, 22.093]]}, "structure_relaxed_in_r2scan": {"lattice_angstrom": [[6.377, 0.0, 0.0], [0.0, 10.388, 0.0], [1.597, 0.887, 37.254]], "species": ["Ni", "Ni", "Ni", "Ni", "Ni", "Ni", "Ni", "Ni", "Ni", "Ni", "P", "P", "P", "P", "P", "P", "Ni", "Ni", "Ni", "Ni", "Ni", "Ni", "Ga", "Ga", "Ga", "Ga", "N", "N", "N", "N", "N", "N", "Ga", "Ga", "N", "N", "Ga", "Ga", "Ga", "Ga", "Ga", "Ga", "N", "N", "N", "N", "N", "N", "N", "N", "Ga", "Ga", "Ga", "Ga", "Ga", "N", "Ga", "N", "Ga", "N", "Ga", "N", "Ga", "N", "Ga", "N", "Ga", "N", "Ga", "N", "Ga", "N", "Ga", "N", "Ga", "N", "Ga", "N", "Ga", "N", "Ga", "N", "Ga", "N", "Ga", "N", "Ga", "N", "Ga", "N", "Ga", "N", "Ga", "N", "Ga", "N", "Ga", "N", "Ga", "N", "Ga", "N", "Ga", "N", "Ga", "N", "Ga", "N", "Ga", "N", "Ga", "N", "Ga", "N", "Ga", "N", "Ga", "N", "Ga", "Ga", "Ga", "Ga", "N", "N", "N", "N", "N", "N", "Ga", "Ga", "Ga", "Ga", "N", "N", "Ga", "Ga", "N", "N", "N", "Ga", "Ga", "N", "N", "N", "Ga", "Ga", "Ga", "Ga", "N", "N", "Ni", "Ni", "P", "P", "Ni", "Ni", "P", "P", "P", "P", "Ni", "Ni", "Ni", "Ni", "Ni", "Ni", "Ni", "Ni", "Ni", "Ni", "Ni", "Ni", "P", "P", "P", "P", "P", "P", "Ni", "Ni", "Ni", "Ni", "Ni", "Ni", "Ni", "Ni", "Ni", "Ni", "Ni", "Ni", "P", "P", "P", "P", "P", "P", "Ni", "Ni", "Ni", "Ni", "Ni", "Ni", "Ni", "Ni", "Ni", "Ni", "Ni", "Ni", "P", "P", "P", "P", "P", "P", "Ni", "Ni"], "cartesian_positions_angstrom": [[4.783, 3.509, -14.713], [1.594, 3.513, -14.705], [4.783, 7.726, -14.564], [1.594, 7.729, -14.561], [3.189, 5.593, -14.421], [6.376, 5.593, -14.421], [3.192, 9.58, -13.486], [-0.004, 9.58, -13.486], [-0.0, 1.712, -13.614], [3.189, 1.712, -13.614], [6.376, 3.896, -12.922], [3.189, 3.896, -12.922], [3.188, 7.174, -12.833], [6.377, 7.174, -12.833], [4.783, 0.48, -12.503], [1.594, 0.476, -12.507], [1.594, 5.511, -12.498], [4.782, 5.51, -12.497], [4.783, 8.309, -11.989], [1.594, 8.314, -11.992], [1.594, 2.772, -11.923], [4.783, 2.77, -11.924], [1.594, 10.39, -10.057], [4.783, 10.39, -10.057], [4.783, 5.166, -10.096], [1.594, 5.166, -10.096], [1.594, 8.478, -10.048], [4.783, 8.478, -10.046], [1.594, 3.24, -10.028], [4.783, 3.239, -10.028], [6.377, 0.661, -9.191], [3.188, 0.661, -9.191], [3.188, 7.799, -9.22], [6.377, 7.799, -9.22], [6.377, 5.848, -9.209], [3.188, 5.848, -9.209], [3.189, 2.604, -9.183], [6.377, 2.604, -9.182], [3.188, 10.378, -7.344], [0.0, 10.378, -7.344], [6.377, 5.193, -7.355], [3.188, 5.193, -7.355], [6.377, 8.43, -7.349], [3.188, 8.429, -7.35], [3.188, 3.242, -7.33], [6.377, 3.242, -7.33], [4.783, 0.643, -6.437], [1.594, 0.643, -6.437], [1.594, 5.838, -6.441], [4.783, 5.838, -6.441], [4.783, 7.794, -6.442], [1.594, 7.794, -6.441], [4.783, 2.601, -6.43], [1.594, 2.601, -6.429], [4.783, -0.002, -4.598], [4.783, 8.432, -4.595], [4.783, 5.195, -4.601], [4.783, 3.24, -4.589], [1.594, -0.002, -4.598], [1.594, 8.432, -4.595], [1.594, 5.195, -4.601], [1.594, 3.24, -4.589], [3.188, 7.792, -3.682], [3.188, 5.836, -3.682], [3.188, 2.599, -3.682], [3.188, 0.642, -3.682], [6.377, 7.792, -3.682], [6.377, 5.836, -3.682], [6.377, 2.599, -3.682], [6.377, 0.642, -3.682], [6.377, 0.002, -1.841], [6.377, 8.433, -1.841], [6.377, 5.196, -1.841], [6.377, 3.239, -1.841], [3.188, 0.002, -1.841], [3.188, 8.433, -1.841], [3.188, 5.196, -1.841], [3.188, 3.239, -1.841], [4.783, 7.792, -0.92], [4.783, 5.836, -0.92], [4.783, 2.599, -0.92], [4.783, 0.642, -0.92], [1.594, 7.792, -0.92], [1.594, 5.836, -0.92], [1.594, 2.599, -0.92], [1.594, 0.642, -0.92], [1.594, 0.002, 0.92], [1.594, 8.433, 0.92], [1.594, 5.196, 0.92], [1.594, 3.239, 0.92], [4.783, 0.002, 0.92], [4.783, 8.433, 0.92], [4.783, 5.196, 0.92], [4.783, 3.239, 0.92], [6.377, 7.792, 1.841], [6.377, 5.836, 1.841], [6.377, 2.599, 1.841], [6.377, 0.642, 1.841], [3.188, 7.792, 1.841], [3.188, 5.836, 1.841], [3.188, 2.599, 1.841], [3.188, 0.642, 1.841], [3.188, 0.002, 3.682], [3.188, 8.433, 3.682], [3.188, 5.196, 3.682], [3.188, 3.239, 3.682], [6.377, 0.002, 3.682], [6.377, 8.433, 3.682], [6.377, 5.196, 3.682], [6.377, 3.239, 3.682], [1.594, 7.791, 4.598], [1.594, 5.835, 4.615], [1.593, 2.595, 4.588], [1.595, 0.641, 4.59], [4.782, 7.791, 4.598], [4.783, 5.835, 4.615], [4.784, 2.595, 4.588], [4.782, 0.641, 4.59], [1.595, 10.385, 6.424], [4.782, 10.385, 6.424], [1.594, 5.188, 6.45], [4.783, 5.188, 6.45], [4.785, 3.238, 6.428], [1.592, 3.238, 6.428], [1.595, 8.424, 6.446], [4.783, 8.424, 6.446], [6.377, 0.634, 7.318], [3.189, 0.63, 7.324], [3.189, 2.579, 7.323], [6.377, 2.583, 7.336], [6.377, 7.788, 7.359], [3.189, 7.791, 7.362], [3.189, 5.836, 7.393], [6.377, 5.831, 7.397], [6.377, 10.383, 9.172], [3.189, 10.381, 9.186], [6.377, 3.255, 9.175], [3.189, 3.26, 9.148], [6.377, 8.412, 9.208], [3.189, 5.182, 9.216], [6.377, 5.178, 9.224], [3.189, 8.41, 9.216], [4.784, 0.646, 9.982], [1.594, 0.646, 9.982], [4.774, 2.574, 10.062], [1.604, 2.574, 10.062], [1.592, 7.848, 10.156], [4.786, 7.848, 10.156], [4.782, 5.852, 10.197], [1.597, 5.852, 10.197], [1.459, 0.542, 11.94], [4.921, 0.542, 11.94], [1.616, 5.351, 11.898], [4.763, 5.351, 11.898], [4.554, 3.215, 12.331], [1.826, 3.215, 12.331], [0.001, 2.092, 12.564], [1.575, 8.697, 12.382], [4.804, 8.698, 12.382], [3.19, 1.584, 12.832], [3.189, 6.325, 13.063], [0.001, 6.198, 13.111], [3.189, 9.781, 13.526], [0.001, 9.665, 13.653], [0.002, 3.519, 14.23], [4.914, 1.392, 14.263], [1.466, 1.392, 14.263], [3.19, 3.32, 14.385], [1.638, 7.928, 14.469], [4.741, 7.928, 14.468], [4.751, 5.259, 14.87], [1.629, 5.259, 14.871], [4.799, 9.986, 15.462], [1.58, 9.986, 15.462], [3.19, 6.628, 15.447], [0.002, 6.61, 15.396], [4.829, 3.129, 15.713], [1.551, 3.129, 15.713], [3.19, 1.424, 16.271], [0.002, 1.463, 16.317], [3.19, 4.574, 16.832], [0.002, 4.579, 16.812], [3.19, 8.682, 16.456], [6.378, 8.64, 16.451], [4.796, 6.668, 17.079], [1.584, 6.668, 17.079], [4.784, 2.801, 17.859], [1.598, 2.801, 17.859], [4.792, 10.339, 17.652], [1.589, 10.339, 17.652], [4.785, 4.916, 18.476], [1.597, 4.916, 18.476], [3.191, 1.328, 18.513], [0.003, 1.33, 18.544], [4.791, 8.313, 18.483], [1.591, 8.313, 18.484], [3.191, 6.606, 19.116], [0.002, 6.609, 19.118], [3.191, 9.649, 19.555], [0.003, 9.658, 19.585], [3.191, 3.276, 19.825], [6.38, 3.261, 19.842], [4.774, 1.254, 20.09], [1.608, 1.254, 20.09], [4.78, 7.985, 20.681], [1.603, 7.985, 20.681], [4.787, 5.109, 20.62], [1.596, 5.11, 20.62], [4.784, 9.994, 21.566], [1.599, 9.994, 21.566], [3.191, 6.52, 21.371], [0.003, 6.525, 21.372], [4.781, 3.008, 21.481], [1.602, 3.008, 21.481], [3.192, 1.214, 22.087], [0.003, 1.21, 22.076]]}}], "notes_on_the_results": {"notes": ["the search could add or remove atoms at the chemical potentials given, as if from a reservoir, and the interface energy includes what that gained; had the two crystals been their only source, with pure elements left over, the same cells would give 1.45 J/m², or less if those elements reacted in turn"]}, "run_times": ["structure search with the learned potential PET-MAD (216 atoms): 870 s on 16 vCPUs (AMD EPYC).", "r²SCAN relaxation in our DFT code (216 atoms): 369 s on 16 vCPUs (AMD EPYC).", "r²SCAN single point in our DFT code (216 atoms): 2,431 s on 16 vCPUs (AMD EPYC)."]}